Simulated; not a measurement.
{"material": "Ni₂Si on InAlAs₂(110)", "family": "semiconductors under one contact", "design": {"semiconductor": "InAlAs2", "face": "(110)", "contact": "Ni2Si"}, "name": "Ni₂Si on InAlAs₂(110)", "semiconductor": "InAlAs2", "semiconductor_face": "(110)", "contact": "Ni2Si", "contact_structure": "Co₂Si type", "contact_space_group": "Pnma", "spin": "none, so any magnetic order is left out", "terminating_element": null, "segregated_element": null, "method": "Periodic cells of alternating semiconductor and contact, each with two interfaces and its own orientation of the contact, which takes the strain. The learned potential PET-MAD chose each cell's endings and arrangement. Our DFT code then relaxed all but the semiconductor's middle in r²SCAN (PAW, 480 eV). A barrier joins r²SCAN's Fermi level to the bulk's HSE06 band edges through the electrostatic potential in that middle, with spin–orbit coupling in the valence edge. It and the interface energy are means of the cell's two interfaces. The interface energy is against the bulk semiconductor and the strained contact, whose strain energy is the learned potential's, at the chemical potentials given, which are in the middle of any range that is left free, and against the pure element for any added atoms. That with no reservoir has each cell at the potentials that favour it least, of those that the two crystals allow with the difference between the two mixed elements held as given. A relaxation has settled once its forces are under 0.12 eV/Å and the next step promises under 0.03 eV, or once they are under 0.35 eV/Å and two steps have gained under 0.03 eV.", "check_against_measurements": {"summary": "The calculated electron barriers were compared with 84 published values, for cleanly laid metals and a few silicides on 16 semiconductors, and their difference between two semiconductors under one contact was 0.42 eV off (root mean square), or 0.38 eV without two partly finished cases. Diamond, SiC, GaN and ZnO were then set aside, as their barriers had been 0.6 to 1.2 eV off in separate checks of changing the contact, and on the other eleven it was 0.30 eV off, against 0.58 eV for predicting none, with barriers that were 0.16 eV too low on average, and nearly 0.4 eV on ZnS, ZnTe and CdTe. The difference between two contacts on one III–V crystal was worse than predicting none, and so was that between two nitrides or other such compounds on Si or Ge. On Ge, counting a later comparison, six of the seven contacts that were calculated under 0.35 eV measure 0.49 to 0.60. The ordered alloys, InAs, GaSb, AlSb, AlP, BP, BAs, BeTe, CdSe, the polar faces of CdS, compound contacts on any of these but Si and Ge, hole barriers, interface energies and the effect of changing the face are unchecked.", "properties": {"electron barrier": {"bar": "missed, with an error in a change of 0.42 eV, against a bar of 0.40 and 1.50 for predicting no change, once two partly finished cases are counted", "least_change_taken_as_resolved": "0.45 eV"}}, "failed": {"a barrier's change between two contacts on one III–V crystal": "an error in a change of 0.22 eV, against a bar of 0.40 and 0.17 for predicting no change", "a barrier's change between two nitrides or other such compounds on Si or Ge": "an error in a change of 0.36 eV, against a bar of 0.40 and 0.26 for predicting no change"}}, "notes": ["arsenic's chemical potential is against its layers as r²SCAN relaxed them, which lie much further apart than in grey arsenic", "every interface is clean and at 0 K; the search lets the outer 3 to 4 Å of each crystal mix, which for a reactive metal can take up most or all of the contact, as that may be only 11 Å thick", "the search is short and can miss the lowest arrangement, and the barriers have no image lowering or band bending", "the k-mesh is shifted to leave out the zone's centre, so states at a band's very edge aren't sampled; a negative barrier means that the Fermi level lies in the band, and its size is rough", "VASP supplied the band edges' small steps from the k-mesh to the true extrema, and the spin–orbit shift", "the two mixed elements' chemical potentials differ as the energies of formation of InAs and AlAs do, or as nearly as the contact allows", "InAlAs₂ is an ordered crystal, which stands for the alloy with equal parts"], "electron_barrier_eV": 0.4, "hole_barrier_eV": 0.96, "hse06_band_gap_eV": 1.36, "interface_energy_J_per_m2": 1.47, "interface_energy_with_no_reservoir_J_per_m2": 1.65, "values_are": "means over the cells", "cells_without_a_result": 0, "barrier_standard_error_eV": 0.08, "barrier_standard_error_is": "from the 0.14 eV by which such a contact's cells usually scatter", "chemical_potentials_against_the_elements_eV": {"In": -0.37, "Al": -0.85, "As": -0.37, "Ni": -0.4, "Si": -0.79}, "cells": [{"contact_face": "(001)", "contact_strains_percent": [3.3, -2.4], "area_angstrom2": 73.6, "formula": "Al18As37In19Ni72Si32", "electron_barrier_eV": 0.47, "hole_barrier_eV": 0.89, "interface_energy_J_per_m2": 1.34, "k_mesh": [4, 4, 1], "largest_force_eV_per_angstrom": 0.058, "relaxation_settled": true, "thickest_mixed_layer_angstrom": 0.0, "contact_atoms": 104, "contact_atoms_over_3.6_angstrom_from_the_semiconductors": 72, "structure_from_the_learned_potential": {"lattice_angstrom": [[4.156, 5.901, 0.0], [-8.311, 5.901, 0.0], [1.173, 1.484, 40.522]], "species": ["Si", "Si", "Si", "Si", "Ni", "Ni", "Ni", "Ni", "Ni", "Ni", "Ni", "Ni", "Si", "Si", "Si", "Si", "Ni", "Ni", "Ni", "Ni", "Ni", "Ni", "Ni", "Ni", "As", "As", "Al", "In", "Al", "As", "Al", "As", "As", "As", "In", "As", "In", "In", "Al", "Al", "Al", "As", "As", "As", "As", "As", "As", "In", "In", "In", "Al", "As", "Al", "As", "Al", "As", "As", "As", "As", "In", "In", "In", "Al", "As", "Al", "As", "Al", "As", "As", "As", "As", "In", "In", "In", "Al", "As", "Al", "As", "Al", "As", "As", "As", "In", "As", "In", "In", "As", "Al", "Al", "As", "As", "Al", "As", "In", "As", "In", "In", "As", "Ni", "Ni", "Ni", "Ni", "Ni", "Ni", "Ni", "Ni", "Si", "Si", "Si", "Si", "Ni", "Ni", "Ni", "Ni", "Ni", "Ni", "Ni", "Ni", "Si", "Si", "Si", "Si", "Ni", "Ni", "Ni", "Ni", "Ni", "Ni", "Ni", "Ni", "Si", "Si", "Si", "Si", "Ni", "Ni", "Ni", "Ni", "Ni", "Ni", "Ni", "Ni", "Si", "Si", "Si", "Si", "Ni", "Ni", "Ni", "Ni", "Ni", "Ni", "Ni", "Ni", "Si", "Si", "Si", "Si", "Ni", "Ni", "Ni", "Ni", "Ni", "Ni", "Ni", "Ni", "Si", "Si", "Si", "Si", "Ni", "Ni", "Ni", "Ni", "Ni", "Ni", "Ni", "Ni"], "cartesian_positions_angstrom": [[-3.554, 9.731, -15.887], [-5.593, 6.771, -15.866], [-1.499, 3.864, -15.797], [0.568, 6.83, -15.766], [-3.719, 5.418, -15.607], [2.439, 5.473, -15.496], [-1.644, 8.403, -15.531], [0.378, 2.535, -15.48], [-4.028, 7.898, -14.695], [-6.233, 4.967, -14.678], [-2.02, 2.035, -14.584], [-0.073, 5.066, -14.498], [-0.058, 0.596, -14.273], [-2.097, 6.483, -14.246], [-4.317, 3.66, -14.182], [1.813, 3.755, -14.101], [-6.301, 7.423, -13.66], [-4.33, 10.182, -13.541], [-2.214, 4.288, -13.351], [-0.013, 7.39, -13.358], [-4.232, 5.854, -13.342], [-2.182, 8.631, -13.152], [1.99, 5.876, -13.096], [-0.134, 2.856, -13.079], [-4.321, 8.012, -12.29], [-2.171, 2.143, -12.081], [-0.1, 5.139, -11.986], [-6.205, 5.04, -12.026], [-3.048, 5.62, -11.407], [-7.359, 7.537, -11.449], [3.511, 5.57, -11.382], [-1.347, 7.44, -11.326], [0.001, 4.593, -9.451], [-4.019, 4.704, -9.3], [-2.052, 2.914, -9.403], [-4.24, 10.323, -9.269], [-6.344, 8.749, -9.313], [-1.941, 8.971, -9.268], [-0.009, 5.867, -7.322], [-4.196, 11.755, -7.263], [-4.104, 5.96, -7.215], [2.065, 7.225, -7.313], [-6.261, 7.172, -7.252], [-2.03, 7.284, -7.263], [-4.156, 4.554, -5.194], [-4.156, 10.455, -5.194], [0.0, 4.554, -5.194], [-2.078, 8.852, -5.194], [2.078, 2.951, -5.194], [-2.078, 2.951, -5.194], [-4.156, 5.901, -3.117], [-2.078, 7.249, -3.117], [4.156, 5.901, -3.117], [-6.233, 7.249, -3.117], [0.0, 5.901, -3.117], [2.078, 7.249, -3.117], [-4.156, 4.554, -1.039], [-4.156, 10.455, -1.039], [0.0, 4.554, -1.039], [-2.078, 8.852, -1.039], [2.078, 2.951, -1.039], [-2.078, 2.951, -1.039], [-4.156, 5.901, 1.039], [-2.078, 7.249, 1.039], [4.156, 5.901, 1.039], [-6.233, 7.249, 1.039], [0.0, 5.901, 1.039], [2.078, 7.249, 1.039], [-4.156, 4.554, 3.117], [-4.156, 10.455, 3.117], [0.0, 4.554, 3.117], [-2.078, 8.852, 3.117], [-6.233, 8.852, 3.117], [-2.078, 2.951, 3.117], [-4.156, 5.901, 5.194], [-2.078, 7.249, 5.194], [4.156, 5.901, 5.194], [-6.233, 7.249, 5.194], [0.0, 5.901, 5.194], [2.078, 7.249, 5.194], [0.03, 4.494, 7.184], [-4.189, 10.355, 7.262], [-2.13, 3.084, 7.119], [-4.149, 4.694, 7.408], [-2.024, 8.915, 7.264], [-6.246, 8.72, 7.368], [2.082, 7.177, 8.977], [-0.019, 5.964, 9.109], [-4.269, 11.651, 9.341], [-1.988, 7.436, 9.435], [-6.291, 7.072, 9.496], [-4.015, 6.002, 9.612], [-0.093, 4.636, 11.131], [-1.863, 2.61, 11.117], [3.38, 5.058, 11.794], [1.218, 2.204, 11.766], [-1.294, 8.137, 11.93], [-3.429, 5.248, 12.089], [-1.147, 5.602, 12.954], [1.32, 4.649, 13.028], [-4.995, 8.951, 13.025], [-3.216, 3.042, 13.093], [-7.345, 5.796, 13.099], [-1.146, 1.293, 13.321], [-3.201, 7.175, 13.608], [-5.151, 4.515, 13.61], [0.849, 6.703, 13.86], [-5.396, 6.76, 13.91], [-3.039, 9.493, 14.086], [-0.947, 3.52, 14.104], [1.062, 2.221, 14.374], [-0.958, 7.956, 14.509], [3.285, 4.987, 14.544], [-2.819, 4.906, 14.632], [-0.432, 5.474, 15.337], [-2.592, 2.436, 15.374], [-4.711, 8.424, 15.372], [-6.734, 5.492, 15.398], [-0.316, 0.936, 15.657], [1.728, 3.905, 15.688], [-4.421, 3.816, 15.762], [-2.342, 6.755, 15.796], [-0.346, 3.143, 16.383], [-4.48, 6.079, 16.341], [1.766, 6.085, 16.393], [-2.417, 9.024, 16.378], [-6.588, 7.576, 16.918], [-2.383, 4.587, 17.08], [-4.47, 10.499, 16.993], [-0.336, 7.549, 17.029], [-2.356, 2.346, 17.648], [-6.528, 5.341, 17.633], [-0.253, 5.306, 17.626], [-4.462, 8.265, 17.619], [-0.477, 1.026, 17.977], [-4.668, 4.001, 18.017], [1.606, 3.973, 17.995], [-2.592, 6.945, 18.033], [-0.792, 3.467, 18.888], [-4.964, 6.427, 18.872], [1.284, 6.414, 18.898], [-2.894, 9.383, 18.869], [1.08, 2.131, 19.216], [-3.101, 5.096, 19.264], [3.156, 5.091, 19.233], [-1.021, 8.056, 19.249], [-3.05, 2.85, 19.892], [-7.211, 5.813, 19.876], [-0.972, 5.808, 19.885], [-5.137, 8.757, 19.874], [-0.976, 1.374, 20.495], [-5.135, 4.342, 20.529], [1.107, 4.336, 20.501], [-3.067, 7.285, 20.518], [-0.98, 3.596, 21.17], [-5.201, 6.595, 21.138], [1.094, 6.55, 21.181], [-3.109, 9.531, 21.134], [-7.065, 7.921, 21.511], [-2.851, 4.919, 21.508], [-4.976, 10.858, 21.519], [-0.776, 7.886, 21.502], [-2.533, 2.486, 22.421], [-6.759, 5.475, 22.373], [-0.468, 5.443, 22.41], [-4.668, 8.433, 22.386], [-0.316, 0.902, 22.763], [-4.409, 3.822, 22.741], [1.774, 3.865, 22.771], [-2.35, 6.781, 22.696], [-0.318, 3.13, 23.437], [-4.482, 6.069, 23.338], [1.738, 6.085, 23.471], [-2.391, 9.032, 23.352], [-6.562, 7.558, 23.989], [-2.388, 4.588, 24.014], [-4.503, 10.511, 24.067], [-0.307, 7.554, 23.992]]}, "structure_relaxed_in_r2scan": {"lattice_angstrom": [[4.156, 5.901, 0.0], [-8.311, 5.901, 0.0], [1.195, 1.467, 40.507]], "species": ["Si", "Si", "Si", "Si", "Ni", "Ni", "Ni", "Ni", "Ni", "Ni", "Ni", "Ni", "Si", "Si", "Si", "Si", "Ni", "Ni", "Ni", "Ni", "Ni", "Ni", "Ni", "Ni", "As", "As", "Al", "In", "Al", "As", "Al", "As", "As", "As", "In", "As", "In", "In", "Al", "Al", "Al", "As", "As", "As", "As", "As", "As", "In", "In", "In", "Al", "As", "Al", "As", "Al", "As", "As", "As", "As", "In", "In", "In", "Al", "As", "Al", "As", "Al", "As", "As", "As", "As", "In", "In", "In", "Al", "As", "Al", "As", "Al", "As", "As", "As", "In", "As", "In", "In", "As", "Al", "Al", "As", "As", "Al", "As", "In", "As", "In", "In", "As", "Ni", "Ni", "Ni", "Ni", "Ni", "Ni", "Ni", "Ni", "Si", "Si", "Si", "Si", "Ni", "Ni", "Ni", "Ni", "Ni", "Ni", "Ni", "Ni", "Si", "Si", "Si", "Si", "Ni", "Ni", "Ni", "Ni", "Ni", "Ni", "Ni", "Ni", "Si", "Si", "Si", "Si", "Ni", "Ni", "Ni", "Ni", "Ni", "Ni", "Ni", "Ni", "Si", "Si", "Si", "Si", "Ni", "Ni", "Ni", "Ni", "Ni", "Ni", "Ni", "Ni", "Si", "Si", "Si", "Si", "Ni", "Ni", "Ni", "Ni", "Ni", "Ni", "Ni", "Ni", "Si", "Si", "Si", "Si", "Ni", "Ni", "Ni", "Ni", "Ni", "Ni", "Ni", "Ni"], "cartesian_positions_angstrom": [[-3.506, 9.71, -15.913], [-5.551, 6.75, -15.881], [-1.487, 3.862, -15.832], [0.581, 6.817, -15.786], [-3.71, 5.414, -15.592], [2.428, 5.493, -15.505], [-1.631, 8.39, -15.512], [0.357, 2.563, -15.486], [-4.038, 7.929, -14.687], [-6.202, 4.956, -14.702], [-2.048, 2.07, -14.596], [-0.063, 5.049, -14.519], [-0.101, 0.646, -14.282], [-2.11, 6.489, -14.25], [-4.302, 3.663, -14.17], [1.832, 3.758, -14.121], [-6.317, 7.426, -13.722], [-4.315, 10.232, -13.598], [-2.189, 4.302, -13.331], [-0.026, 7.377, -13.416], [-4.219, 5.863, -13.336], [-2.182, 8.642, -13.138], [1.99, 5.877, -13.091], [-0.129, 2.856, -13.071], [-4.316, 7.994, -12.269], [-2.167, 2.119, -12.082], [-0.092, 5.139, -11.99], [-6.218, 5.066, -12.061], [-3.06, 5.642, -11.4], [-7.365, 7.539, -11.431], [3.513, 5.571, -11.394], [-1.328, 7.444, -11.321], [-0.013, 4.61, -9.437], [-4.017, 4.688, -9.304], [-2.043, 2.898, -9.406], [-4.251, 10.311, -9.277], [-6.37, 8.764, -9.295], [-1.954, 8.965, -9.286], [-0.015, 5.88, -7.314], [-4.195, 11.756, -7.272], [-4.102, 5.955, -7.227], [2.067, 7.226, -7.299], [-6.259, 7.178, -7.242], [-2.039, 7.295, -7.259], [-4.156, 4.554, -5.194], [-4.156, 10.455, -5.194], [0.0, 4.554, -5.194], [-2.078, 8.852, -5.194], [2.078, 2.951, -5.194], [-2.078, 2.951, -5.194], [-4.156, 5.901, -3.117], [-2.078, 7.249, -3.117], [4.156, 5.901, -3.117], [-6.233, 7.249, -3.117], [0.0, 5.901, -3.117], [2.078, 7.249, -3.117], [-4.156, 4.554, -1.039], [-4.156, 10.455, -1.039], [0.0, 4.554, -1.039], [-2.078, 8.852, -1.039], [2.078, 2.951, -1.039], [-2.078, 2.951, -1.039], [-4.156, 5.901, 1.039], [-2.078, 7.249, 1.039], [4.156, 5.901, 1.039], [-6.233, 7.249, 1.039], [0.0, 5.901, 1.039], [2.078, 7.249, 1.039], [-4.156, 4.554, 3.117], [-4.156, 10.455, 3.117], [0.0, 4.554, 3.117], [-2.078, 8.852, 3.117], [-6.233, 8.852, 3.117], [-2.078, 2.951, 3.117], [-4.156, 5.901, 5.194], [-2.078, 7.249, 5.194], [4.156, 5.901, 5.194], [-6.233, 7.249, 5.194], [0.0, 5.901, 5.194], [2.078, 7.249, 5.194], [0.027, 4.499, 7.18], [-4.198, 10.354, 7.246], [-2.131, 3.079, 7.133], [-4.15, 4.701, 7.404], [-2.026, 8.918, 7.266], [-6.254, 8.717, 7.376], [2.08, 7.163, 8.974], [-0.05, 5.985, 9.106], [-4.268, 11.648, 9.336], [-2.009, 7.462, 9.445], [-6.299, 7.063, 9.485], [-4.01, 5.996, 9.648], [-0.086, 4.661, 11.12], [-1.876, 2.601, 11.117], [3.455, 4.984, 11.766], [1.217, 2.215, 11.765], [-1.302, 8.147, 11.965], [-3.411, 5.222, 12.138], [-1.116, 5.601, 12.957], [1.408, 4.71, 12.938], [-4.976, 8.9, 13.009], [-3.212, 3.019, 13.089], [-7.306, 5.792, 13.085], [-1.132, 1.273, 13.308], [-3.171, 7.162, 13.663], [-5.133, 4.497, 13.675], [0.882, 6.678, 13.913], [-5.376, 6.746, 14.01], [-3.035, 9.485, 14.08], [-0.965, 3.52, 14.122], [1.06, 2.225, 14.362], [-0.91, 7.925, 14.56], [3.285, 4.99, 14.523], [-2.806, 4.894, 14.654], [-0.426, 5.452, 15.346], [-2.564, 2.423, 15.376], [-4.698, 8.455, 15.377], [-6.772, 5.474, 15.401], [-0.315, 0.93, 15.659], [1.751, 3.894, 15.698], [-4.372, 3.785, 15.808], [-2.307, 6.724, 15.834], [-0.329, 3.137, 16.381], [-4.482, 6.072, 16.316], [1.765, 6.072, 16.383], [-2.401, 9.017, 16.372], [-6.568, 7.558, 16.94], [-2.391, 4.59, 17.158], [-4.466, 10.494, 17.016], [-0.33, 7.551, 17.133], [-2.313, 2.319, 17.621], [-6.515, 5.324, 17.615], [-0.227, 5.282, 17.609], [-4.45, 8.258, 17.6], [-0.461, 1.014, 17.974], [-4.695, 4.016, 18.047], [1.616, 3.96, 17.995], [-2.62, 6.965, 18.053], [-0.796, 3.467, 18.89], [-5.015, 6.463, 18.871], [1.268, 6.424, 18.894], [-2.939, 9.409, 18.882], [1.049, 2.149, 19.213], [-3.174, 5.148, 19.282], [3.112, 5.118, 19.235], [-1.092, 8.1, 19.28], [-3.086, 2.88, 19.824], [-7.247, 5.833, 19.852], [-1.011, 5.829, 19.826], [-5.169, 8.782, 19.856], [-1.002, 1.393, 20.516], [-5.169, 4.364, 20.591], [1.079, 4.351, 20.52], [-3.097, 7.308, 20.582], [-1.025, 3.621, 21.136], [-5.259, 6.635, 21.119], [1.052, 6.58, 21.144], [-3.168, 9.57, 21.127], [-7.096, 7.942, 21.5], [-2.862, 4.924, 21.493], [-5.01, 10.882, 21.513], [-0.783, 7.894, 21.496], [-2.526, 2.48, 22.394], [-6.765, 5.48, 22.364], [-0.454, 5.428, 22.377], [-4.677, 8.436, 22.382], [-0.283, 0.881, 22.771], [-4.369, 3.796, 22.765], [1.806, 3.841, 22.781], [-2.296, 6.739, 22.718], [-0.304, 3.116, 23.374], [-4.454, 6.057, 23.259], [1.761, 6.071, 23.393], [-2.374, 9.01, 23.29], [-6.533, 7.552, 24.014], [-2.364, 4.571, 24.018], [-4.47, 10.493, 24.085], [-0.281, 7.535, 23.989]]}}, {"contact_face": "(010)", "contact_strains_percent": [-2.4, -3.1], "area_angstrom2": 98.1, "formula": "Al23As49In24Ni96Si48", "electron_barrier_eV": 0.44, "hole_barrier_eV": 0.92, "interface_energy_J_per_m2": 1.55, "k_mesh": [4, 2, 1], "largest_force_eV_per_angstrom": 0.074, "relaxation_settled": true, "thickest_mixed_layer_angstrom": 0.2, "contact_atoms": 144, "contact_atoms_over_3.6_angstrom_from_the_semiconductors": 107, "structure_from_the_learned_potential": {"lattice_angstrom": [[8.311, 0.0, 0.0], [0.0, 11.803, 0.0], [-0.818, 1.369, 40.524]], "species": ["Ni", "Ni", "Ni", "Ni", "Ni", "Ni", "Si", "Ni", "Si", "Ni", "Ni", "Si", "Ni", "Si", "Ni", "Si", "Si", "Ni", "Ni", "Ni", "Ni", "Ni", "Ni", "Ni", "Si", "Si", "Ni", "Si", "Ni", "Si", "Ni", "Si", "Si", "Ni", "Ni", "Al", "Ni", "As", "Al", "As", "Al", "As", "As", "As", "As", "As", "As", "In", "In", "In", "In", "Al", "Al", "Al", "Al", "As", "As", "As", "As", "As", "As", "As", "As", "In", "In", "In", "In", "Al", "As", "Al", "As", "Al", "As", "Al", "As", "As", "As", "As", "As", "In", "In", "In", "In", "Al", "As", "Al", "As", "Al", "As", "Al", "As", "As", "As", "As", "As", "In", "In", "In", "In", "Al", "As", "Al", "As", "Al", "As", "Al", "As", "As", "As", "As", "As", "In", "In", "In", "In", "Al", "As", "Al", "Al", "As", "As", "Al", "As", "In", "As", "In", "As", "As", "In", "In", "As", "As", "Ni", "Ni", "Ni", "Ni", "Ni", "Ni", "Ni", "Ni", "Si", "Si", "Si", "Ni", "Si", "Si", "Ni", "Si", "Ni", "Ni", "Si", "Si", "Ni", "Ni", "Si", "Ni", "Si", "Si", "Ni", "Ni", "Ni", "Si", "Ni", "Ni", "Ni", "Ni", "Ni", "Ni", "Ni", "Ni", "Ni", "Si", "Si", "Si", "Ni", "Ni", "Ni", "Ni", "Ni", "Ni", "Si", "Si", "Si", "Ni", "Ni", "Ni", "Si", "Si", "Si", "Si", "Si", "Si", "Ni", "Ni", "Ni", "Ni", "Ni", "Ni", "Ni", "Ni", "Ni", "Ni", "Ni", "Ni", "Ni", "Ni", "Ni", "Si", "Si", "Si", "Ni", "Ni", "Ni", "Ni", "Ni", "Ni", "Si", "Si", "Si", "Ni", "Ni", "Ni", "Si", "Si", "Si", "Si", "Si", "Si", "Ni", "Ni", "Ni", "Ni", "Ni", "Ni", "Ni", "Ni", "Ni", "Ni", "Ni", "Ni"], "cartesian_positions_angstrom": [[4.464, 0.458, -15.348], [1.66, 4.458, -15.311], [1.073, 1.076, -15.326], [3.898, 8.942, -15.276], [6.596, 5.033, -15.22], [1.316, 9.08, -15.28], [2.527, 11.056, -15.228], [7.213, 8.429, -15.155], [0.144, 6.436, -15.138], [5.177, 2.962, -15.165], [7.946, 10.841, -15.126], [2.907, 2.527, -15.143], [6.84, 1.17, -15.16], [8.054, 3.169, -15.143], [2.427, 6.892, -15.084], [5.255, 7.111, -15.029], [5.729, 10.358, -15.029], [4.087, 5.124, -14.86], [2.79, 0.936, -13.525], [8.294, 4.85, -13.435], [4.026, 10.728, -13.401], [1.27, 2.82, -13.406], [6.815, 6.744, -13.358], [1.38, 10.53, -13.285], [5.052, 1.246, -13.331], [0.062, 0.814, -13.306], [5.432, 8.772, -13.25], [2.269, 5.113, -13.224], [0.843, 7.655, -13.26], [2.869, 8.741, -13.267], [6.83, 2.668, -13.204], [5.719, 4.682, -13.114], [7.682, 9.456, -13.113], [3.867, 3.273, -13.002], [3.988, 5.532, -11.753], [5.621, 10.668, -11.673], [8.08, 11.21, -11.561], [2.449, 2.09, -11.512], [8.233, 6.156, -11.46], [5.634, 7.225, -11.453], [2.536, 11.373, -11.423], [2.344, 7.214, -11.402], [6.598, 1.216, -11.335], [4.216, 4.7, -9.485], [4.132, 10.585, -9.487], [8.261, 4.723, -9.393], [8.332, 10.383, -9.383], [6.211, 3.029, -9.333], [6.267, 8.714, -9.307], [2.124, 8.784, -9.251], [2.099, 3.235, -9.158], [8.298, 11.751, -7.302], [4.184, 5.835, -7.299], [4.154, 11.838, -7.288], [8.308, 5.914, -7.247], [2.043, 1.352, -7.32], [6.252, 1.346, -7.3], [2.118, 7.181, -7.214], [6.215, 7.211, -7.2], [8.311, 10.455, -5.194], [8.311, 4.554, -5.194], [4.156, 10.455, -5.194], [4.156, 4.554, -5.194], [6.233, 8.852, -5.194], [6.233, 2.951, -5.194], [2.078, 8.852, -5.194], [2.078, 2.951, -5.194], [8.311, 0.0, -3.117], [6.233, 7.249, -3.117], [8.311, 5.901, -3.117], [6.233, 1.348, -3.117], [4.156, 0.0, -3.117], [2.078, 7.249, -3.117], [4.156, 5.901, -3.117], [2.078, 1.348, -3.117], [8.311, 10.455, -1.039], [8.311, 4.554, -1.039], [4.156, 10.455, -1.039], [4.156, 4.554, -1.039], [6.233, 8.852, -1.039], [6.233, 2.951, -1.039], [2.078, 8.852, -1.039], [2.078, 2.951, -1.039], [8.311, 0.0, 1.039], [6.233, 7.249, 1.039], [8.311, 5.901, 1.039], [6.233, 1.348, 1.039], [4.156, 0.0, 1.039], [2.078, 7.249, 1.039], [4.156, 5.901, 1.039], [2.078, 1.348, 1.039], [8.311, 10.455, 3.117], [8.311, 4.554, 3.117], [4.156, 10.455, 3.117], [4.156, 4.554, 3.117], [6.233, 8.852, 3.117], [6.233, 2.951, 3.117], [2.078, 8.852, 3.117], [2.078, 2.951, 3.117], [8.311, 0.0, 5.194], [6.233, 7.249, 5.194], [8.311, 5.901, 5.194], [6.233, 1.348, 5.194], [4.156, 0.0, 5.194], [2.078, 7.249, 5.194], [4.156, 5.901, 5.194], [2.078, 1.348, 5.194], [8.3, 4.496, 7.226], [0.009, 10.446, 7.247], [4.156, 10.508, 7.301], [4.144, 4.547, 7.363], [6.219, 8.916, 7.195], [2.095, 8.894, 7.231], [2.082, 2.925, 7.283], [6.21, 2.921, 7.312], [8.28, 5.894, 9.218], [6.235, 7.281, 9.226], [4.113, 6.074, 9.343], [0.014, 11.676, 9.37], [1.995, 7.282, 9.292], [2.049, 1.262, 9.336], [4.187, 11.804, 9.428], [6.308, 1.278, 9.401], [6.188, 8.718, 11.377], [-0.037, 4.776, 11.403], [1.754, 2.823, 11.365], [4.003, 10.396, 11.438], [8.27, 10.358, 11.477], [1.961, 8.581, 11.558], [6.769, 2.414, 11.703], [4.208, 6.059, 11.97], [4.308, 3.51, 12.022], [0.144, 6.059, 13.448], [5.538, 10.28, 13.44], [5.641, 7.104, 13.488], [2.947, 11.104, 13.513], [0.154, 3.146, 13.599], [2.933, 2.405, 13.646], [2.825, 6.761, 13.726], [0.068, 10.668, 13.808], [1.171, 0.949, 13.898], [4.701, 0.61, 13.96], [7.509, 8.322, 13.971], [7.051, 0.911, 13.959], [6.665, 4.921, 14.069], [3.881, 8.865, 14.05], [5.575, 2.828, 14.029], [1.875, 4.562, 14.1], [4.241, 4.826, 14.077], [1.486, 8.716, 14.068], [6.668, 10.94, 15.453], [1.117, 6.965, 15.507], [5.67, 8.572, 15.579], [2.882, 0.684, 15.635], [1.838, 10.419, 15.565], [7.155, 6.669, 15.671], [7.338, 2.513, 15.64], [4.603, 6.524, 15.667], [0.095, 4.585, 15.727], [4.398, 10.602, 15.726], [1.626, 2.724, 15.76], [3.915, 3.129, 15.732], [0.24, 0.429, 15.923], [8.195, 9.193, 15.954], [5.405, 1.268, 15.997], [2.675, 5.308, 16.03], [3.007, 8.279, 16.016], [5.772, 4.468, 16.055], [0.084, 2.581, 17.673], [2.85, 10.432, 17.643], [5.66, 6.477, 17.714], [7.224, 4.758, 17.764], [1.632, 0.821, 17.686], [4.452, 8.708, 17.712], [5.896, 2.804, 17.857], [0.36, 10.672, 17.851], [3.158, 6.753, 17.919], [0.771, 6.065, 17.627], [3.527, 2.058, 17.686], [6.309, 9.995, 17.565], [1.866, 3.996, 17.738], [4.66, 11.824, 17.726], [7.42, 7.931, 17.702], [6.949, 0.597, 17.808], [1.386, 8.458, 17.833], [4.137, 4.506, 17.864], [7.227, 2.308, 19.637], [1.691, 10.166, 19.619], [4.466, 6.245, 19.685], [4.206, 3.1, 19.65], [6.972, 10.967, 19.602], [1.444, 7.05, 19.634], [0.209, 4.258, 19.613], [2.97, 0.316, 19.558], [5.749, 8.189, 19.587], [5.982, 4.524, 19.689], [0.436, 0.589, 19.659], [3.233, 8.462, 19.699], [5.317, 1.076, 19.677], [8.084, 8.951, 19.678], [2.545, 5.025, 19.703], [7.499, 6.48, 19.589], [1.942, 2.542, 19.595], [4.73, 10.406, 19.568], [0.198, 2.461, 21.507], [2.979, 10.342, 21.473], [5.731, 6.412, 21.559], [7.27, 4.684, 21.54], [1.735, 0.729, 21.504], [4.511, 8.6, 21.574], [5.957, 2.744, 21.552], [0.425, 10.607, 21.542], [3.198, 6.682, 21.611], [0.859, 5.905, 21.518], [3.628, 1.945, 21.507], [6.402, 9.822, 21.504], [1.969, 3.86, 21.549], [4.755, 11.713, 21.539], [7.516, 7.783, 21.535], [6.988, 0.513, 21.554], [1.469, 8.397, 21.564], [4.216, 4.461, 21.574], [7.242, 2.25, 23.397], [1.76, 10.072, 23.391], [4.47, 6.197, 23.502], [4.282, 3.051, 23.407], [7.026, 10.904, 23.447], [1.477, 7.026, 23.433], [0.25, 4.185, 23.379], [3.017, 0.223, 23.352], [5.796, 8.14, 23.461], [6.034, 4.468, 23.454], [0.478, 0.519, 23.404], [3.3, 8.344, 23.53], [5.382, 0.974, 23.483], [8.131, 8.881, 23.432], [2.592, 4.974, 23.476], [7.525, 6.418, 23.42], [2.013, 2.474, 23.394], [4.781, 10.336, 23.411]]}, "structure_relaxed_in_r2scan": {"lattice_angstrom": [[8.311, 0.0, 0.0], [0.0, 11.803, 0.0], [-0.851, 1.464, 40.509]], "species": ["Ni", "Ni", "Ni", "Ni", "Ni", "Ni", "Si", "Ni", "Si", "Ni", "Ni", "Si", "Ni", "Si", "Ni", "Si", "Si", "Ni", "Ni", "Ni", "Ni", "Ni", "Ni", "Ni", "Si", "Si", "Ni", "Si", "Ni", "Si", "Ni", "Si", "Si", "Ni", "Ni", "Al", "Ni", "As", "Al", "As", "Al", "As", "As", "As", "As", "As", "As", "In", "In", "In", "In", "Al", "Al", "Al", "Al", "As", "As", "As", "As", "As", "As", "As", "As", "In", "In", "In", "In", "Al", "As", "Al", "As", "Al", "As", "Al", "As", "As", "As", "As", "As", "In", "In", "In", "In", "Al", "As", "Al", "As", "Al", "As", "Al", "As", "As", "As", "As", "As", "In", "In", "In", "In", "Al", "As", "Al", "As", "Al", "As", "Al", "As", "As", "As", "As", "As", "In", "In", "In", "In", "Al", "As", "Al", "Al", "As", "As", "Al", "As", "In", "As", "In", "As", "As", "In", "In", "As", "As", "Ni", "Ni", "Ni", "Ni", "Ni", "Ni", "Ni", "Ni", "Si", "Si", "Si", "Ni", "Si", "Si", "Ni", "Si", "Ni", "Ni", "Si", "Si", "Ni", "Ni", "Si", "Ni", "Si", "Si", "Ni", "Ni", "Ni", "Si", "Ni", "Ni", "Ni", "Ni", "Ni", "Ni", "Ni", "Ni", "Ni", "Si", "Si", "Si", "Ni", "Ni", "Ni", "Ni", "Ni", "Ni", "Si", "Si", "Si", "Ni", "Ni", "Ni", "Si", "Si", "Si", "Si", "Si", "Si", "Ni", "Ni", "Ni", "Ni", "Ni", "Ni", "Ni", "Ni", "Ni", "Ni", "Ni", "Ni", "Ni", "Ni", "Ni", "Si", "Si", "Si", "Ni", "Ni", "Ni", "Ni", "Ni", "Ni", "Si", "Si", "Si", "Ni", "Ni", "Ni", "Si", "Si", "Si", "Si", "Si", "Si", "Ni", "Ni", "Ni", "Ni", "Ni", "Ni", "Ni", "Ni", "Ni", "Ni", "Ni", "Ni"], "cartesian_positions_angstrom": [[4.534, 0.428, -15.316], [1.694, 4.415, -15.312], [1.083, 0.976, -15.274], [3.867, 8.842, -15.22], [6.589, 4.945, -15.22], [1.328, 9.088, -15.247], [2.593, 11.079, -15.249], [7.252, 8.38, -15.107], [0.049, 6.369, -15.169], [5.122, 2.925, -15.182], [7.884, 10.798, -15.158], [2.857, 2.475, -15.17], [6.882, 1.187, -15.163], [8.086, 3.184, -15.174], [2.328, 6.842, -15.118], [5.3, 7.114, -15.096], [5.668, 10.289, -15.052], [4.101, 5.156, -14.889], [2.908, 0.964, -13.486], [8.332, 4.875, -13.424], [3.96, 10.62, -13.395], [1.248, 2.811, -13.422], [6.605, 6.582, -13.319], [1.357, 10.698, -13.382], [5.116, 1.346, -13.353], [0.059, 0.83, -13.259], [5.55, 8.808, -13.24], [2.282, 5.158, -13.242], [0.673, 7.512, -13.285], [2.688, 8.739, -13.296], [6.943, 2.676, -13.22], [5.662, 4.511, -13.151], [7.765, 9.497, -13.12], [3.734, 3.311, -13.053], [4.092, 5.619, -11.823], [5.599, 10.693, -11.709], [8.095, 11.199, -11.533], [2.313, 2.071, -11.52], [8.17, 6.123, -11.426], [5.717, 7.32, -11.362], [2.502, 11.359, -11.447], [2.324, 7.255, -11.45], [6.577, 1.208, -11.332], [4.235, 4.716, -9.539], [4.115, 10.627, -9.494], [8.26, 4.699, -9.379], [8.366, 10.369, -9.361], [6.203, 3.02, -9.343], [6.262, 8.791, -9.23], [2.16, 8.78, -9.272], [2.12, 3.25, -9.19], [8.317, 11.768, -7.307], [4.19, 5.831, -7.324], [4.153, 11.858, -7.29], [8.312, 5.919, -7.254], [2.058, 1.383, -7.321], [6.257, 1.358, -7.299], [2.126, 7.189, -7.224], [6.215, 7.214, -7.187], [8.311, 10.455, -5.194], [8.311, 4.554, -5.194], [4.156, 10.455, -5.194], [4.156, 4.554, -5.194], [6.233, 8.852, -5.194], [6.233, 2.951, -5.194], [2.078, 8.852, -5.194], [2.078, 2.951, -5.194], [8.311, 0.0, -3.117], [6.233, 7.249, -3.117], [8.311, 5.901, -3.117], [6.233, 1.348, -3.117], [4.156, 0.0, -3.117], [2.078, 7.249, -3.117], [4.156, 5.901, -3.117], [2.078, 1.348, -3.117], [8.311, 10.455, -1.039], [8.311, 4.554, -1.039], [4.156, 10.455, -1.039], [4.156, 4.554, -1.039], [6.233, 8.852, -1.039], [6.233, 2.951, -1.039], [2.078, 8.852, -1.039], [2.078, 2.951, -1.039], [8.311, 0.0, 1.039], [6.233, 7.249, 1.039], [8.311, 5.901, 1.039], [6.233, 1.348, 1.039], [4.156, 0.0, 1.039], [2.078, 7.249, 1.039], [4.156, 5.901, 1.039], [2.078, 1.348, 1.039], [8.311, 10.455, 3.117], [8.311, 4.554, 3.117], [4.156, 10.455, 3.117], [4.156, 4.554, 3.117], [6.233, 8.852, 3.117], [6.233, 2.951, 3.117], [2.078, 8.852, 3.117], [2.078, 2.951, 3.117], [8.311, 0.0, 5.194], [6.233, 7.249, 5.194], [8.311, 5.901, 5.194], [6.233, 1.348, 5.194], [4.156, 0.0, 5.194], [2.078, 7.249, 5.194], [4.156, 5.901, 5.194], [2.078, 1.348, 5.194], [8.294, 4.474, 7.207], [0.006, 10.441, 7.244], [4.15, 10.507, 7.304], [4.153, 4.537, 7.348], [6.215, 8.911, 7.21], [2.092, 8.887, 7.244], [2.086, 2.919, 7.296], [6.21, 2.9, 7.33], [8.284, 5.872, 9.201], [6.246, 7.264, 9.226], [4.126, 6.056, 9.34], [0.008, 11.664, 9.386], [1.998, 7.23, 9.257], [2.041, 1.262, 9.345], [4.17, 11.783, 9.462], [6.296, 1.261, 9.41], [6.193, 8.695, 11.4], [-0.083, 4.77, 11.396], [1.772, 2.873, 11.356], [3.974, 10.334, 11.438], [8.324, 10.288, 11.453], [1.97, 8.445, 11.582], [6.784, 2.388, 11.721], [4.22, 6.102, 11.962], [4.32, 3.507, 11.981], [0.139, 6.079, 13.436], [5.51, 10.312, 13.426], [5.64, 7.133, 13.514], [2.948, 11.118, 13.526], [0.172, 3.141, 13.574], [2.953, 2.425, 13.64], [2.82, 6.765, 13.724], [0.07, 10.672, 13.794], [1.183, 0.963, 13.903], [4.698, 0.633, 13.985], [7.517, 8.322, 14.004], [7.057, 0.898, 13.94], [6.677, 4.93, 14.093], [3.889, 8.879, 14.085], [5.594, 2.836, 14.048], [1.879, 4.564, 14.111], [4.262, 4.841, 14.019], [1.508, 8.739, 14.092], [6.671, 10.925, 15.424], [1.131, 6.958, 15.505], [5.679, 8.579, 15.592], [2.883, 0.694, 15.632], [1.856, 10.428, 15.582], [7.17, 6.674, 15.691], [7.355, 2.502, 15.62], [4.622, 6.524, 15.665], [0.094, 4.585, 15.715], [4.411, 10.609, 15.749], [1.645, 2.746, 15.755], [3.935, 3.104, 15.729], [0.233, 0.42, 15.925], [8.21, 9.202, 15.97], [5.43, 1.254, 16.025], [2.703, 5.309, 16.03], [3.013, 8.279, 16.048], [5.758, 4.476, 16.067], [0.094, 2.557, 17.669], [2.861, 10.38, 17.68], [5.662, 6.441, 17.735], [7.243, 4.788, 17.747], [1.656, 0.852, 17.668], [4.487, 8.731, 17.71], [5.934, 2.832, 17.865], [0.405, 10.707, 17.867], [3.192, 6.771, 17.934], [0.807, 6.058, 17.635], [3.572, 2.039, 17.706], [6.344, 10.014, 17.575], [1.844, 4.001, 17.723], [4.633, 11.81, 17.734], [7.372, 7.936, 17.696], [6.934, 0.593, 17.838], [1.348, 8.44, 17.844], [4.109, 4.482, 17.884], [7.225, 2.265, 19.631], [1.681, 10.127, 19.636], [4.457, 6.191, 19.688], [4.257, 3.094, 19.65], [7.019, 10.98, 19.612], [1.483, 7.052, 19.634], [0.182, 4.211, 19.613], [2.95, 0.268, 19.569], [5.719, 8.128, 19.603], [5.994, 4.551, 19.684], [0.458, 0.618, 19.658], [3.23, 8.494, 19.683], [5.296, 1.082, 19.675], [8.047, 8.969, 19.662], [2.509, 5.04, 19.691], [7.559, 6.493, 19.591], [2.004, 2.557, 19.59], [4.796, 10.413, 19.594], [0.19, 2.445, 21.508], [2.967, 10.322, 21.503], [5.712, 6.396, 21.567], [7.279, 4.742, 21.538], [1.751, 0.788, 21.514], [4.522, 8.659, 21.555], [5.985, 2.811, 21.541], [0.446, 10.675, 21.534], [3.21, 6.753, 21.585], [0.873, 5.915, 21.522], [3.66, 1.948, 21.516], [6.424, 9.844, 21.52], [1.907, 3.875, 21.533], [4.707, 11.72, 21.544], [7.448, 7.806, 21.526], [6.936, 0.525, 21.549], [1.386, 8.404, 21.545], [4.152, 4.461, 21.551], [7.23, 2.241, 23.404], [1.716, 10.079, 23.411], [4.428, 6.212, 23.497], [4.308, 3.075, 23.401], [7.03, 10.938, 23.454], [1.503, 7.045, 23.421], [0.209, 4.158, 23.39], [2.987, 0.207, 23.37], [5.759, 8.133, 23.439], [6.006, 4.521, 23.43], [0.467, 0.557, 23.398], [3.265, 8.417, 23.483], [5.348, 1.017, 23.46], [8.088, 8.93, 23.425], [2.558, 5.003, 23.43], [7.551, 6.45, 23.401], [2.049, 2.51, 23.392], [4.808, 10.371, 23.444]]}}, {"contact_face": "(010)", "contact_strains_percent": [3.4, 2.9], "area_angstrom2": 73.6, "formula": "Al21As39In18Ni65Si31", "electron_barrier_eV": 0.29, "hole_barrier_eV": 1.07, "interface_energy_J_per_m2": 1.53, "rough_electron_barriers_at_the_semiconductors_upper_and_lower_faces_from_the_field_in_its_middle_eV": [0.4, 0.19], "k_mesh": [4, 4, 1], "largest_force_eV_per_angstrom": 0.086, "relaxation_settled": true, "thickest_mixed_layer_angstrom": 0.6, "contact_atoms": 96, "contact_atoms_over_3.6_angstrom_from_the_semiconductors": 64, "structure_from_the_learned_potential": {"lattice_angstrom": [[4.156, 5.901, 0.0], [-8.311, 5.901, 0.0], [2.115, -3.222, 41.187]], "species": ["Ni", "Ni", "Ni", "Ni", "Ni", "Ni", "Si", "Si", "Ni", "Ni", "Si", "Si", "Si", "Ni", "Si", "Ni", "Ni", "Ni", "Ni", "Ni", "Ni", "Si", "Ni", "As", "Al", "As", "As", "Ni", "Al", "Al", "As", "As", "As", "In", "In", "In", "Al", "Al", "Al", "As", "As", "As", "As", "As", "As", "In", "In", "In", "Al", "As", "Al", "As", "Al", "As", "As", "As", "As", "In", "In", "In", "Al", "As", "Al", "As", "Al", "As", "As", "As", "As", "In", "In", "In", "Al", "As", "Al", "As", "Al", "As", "As", "As", "As", "In", "In", "In", "Al", "Al", "Al", "As", "As", "As", "As", "In", "As", "In", "As", "In", "Al", "As", "Al", "Al", "As", "As", "Ni", "Ni", "Ni", "Si", "Ni", "Ni", "Ni", "Si", "Ni", "Si", "Si", "Ni", "Si", "Si", "Ni", "Si", "Si", "Ni", "Ni", "Ni", "Ni", "Ni", "Ni", "Ni", "Ni", "Ni", "Si", "Si", "Si", "Si", "Ni", "Ni", "Ni", "Ni", "Ni", "Ni", "Si", "Si", "Si", "Si", "Ni", "Ni", "Ni", "Ni", "Ni", "Ni", "Ni", "Ni", "Ni", "Ni", "Si", "Si", "Si", "Si", "Ni", "Ni", "Ni", "Ni", "Ni", "Ni", "Si", "Si", "Si", "Si", "Ni", "Ni", "Ni", "Ni", "Ni", "Ni", "Ni", "Ni"], "cartesian_positions_angstrom": [[3.116, 6.14, -15.227], [0.062, 2.627, -15.197], [-2.676, 2.23, -15.079], [-4.044, 5.659, -15.02], [-4.68, 9.226, -15.001], [-6.968, 5.264, -14.945], [-2.007, 4.593, -15.013], [1.068, 4.723, -15.039], [-0.484, 6.442, -14.996], [-1.002, 9.111, -14.952], [-2.883, 7.682, -14.841], [-6.257, 7.497, -14.846], [-5.351, 5.016, -13.325], [-0.821, 3.722, -13.323], [-4.867, 10.79, -13.316], [1.663, 3.4, -13.288], [1.513, 6.207, -13.268], [-3.32, 3.816, -13.224], [-3.013, 9.478, -13.158], [-4.555, 7.271, -13.148], [-1.962, 6.046, -13.064], [-0.308, 7.74, -13.081], [-0.008, 1.185, -13.106], [-1.914, 2.173, -12.045], [0.023, 5.205, -11.775], [-6.395, 7.579, -11.679], [-2.66, 7.762, -11.591], [-1.092, 9.534, -11.548], [-3.642, 5.46, -11.496], [-3.174, 11.199, -11.432], [-0.012, 4.596, -9.372], [-4.106, 4.475, -9.318], [-4.169, 10.54, -9.281], [-6.233, 8.915, -9.405], [-2.007, 2.861, -9.423], [-2.176, 8.862, -9.157], [0.034, 5.877, -7.275], [-4.198, 5.896, -7.253], [-4.134, 11.842, -7.22], [-6.223, 7.29, -7.323], [2.088, 7.244, -7.295], [-2.071, 7.168, -7.233], [-4.156, 4.554, -5.194], [-4.156, 10.455, -5.194], [0.0, 4.554, -5.194], [-2.078, 8.852, -5.194], [2.078, 2.951, -5.194], [-2.078, 2.951, -5.194], [-4.156, 5.901, -3.117], [-2.078, 7.249, -3.117], [4.156, 5.901, -3.117], [-6.233, 7.249, -3.117], [0.0, 5.901, -3.117], [2.078, 7.249, -3.117], [-4.156, 4.554, -1.039], [-4.156, 10.455, -1.039], [0.0, 4.554, -1.039], [-2.078, 8.852, -1.039], [2.078, 2.951, -1.039], [-2.078, 2.951, -1.039], [-4.156, 5.901, 1.039], [-2.078, 7.249, 1.039], [4.156, 5.901, 1.039], [-6.233, 7.249, 1.039], [0.0, 5.901, 1.039], [2.078, 7.249, 1.039], [-4.156, 4.554, 3.117], [-4.156, 10.455, 3.117], [0.0, 4.554, 3.117], [-2.078, 8.852, 3.117], [-6.233, 8.852, 3.117], [-2.078, 2.951, 3.117], [-4.156, 5.901, 5.194], [-2.078, 7.249, 5.194], [4.156, 5.901, 5.194], [-6.233, 7.249, 5.194], [0.0, 5.901, 5.194], [2.078, 7.249, 5.194], [-4.163, 4.536, 7.264], [0.004, 4.529, 7.267], [-4.159, 10.476, 7.28], [-2.097, 8.865, 7.244], [-6.221, 8.852, 7.262], [-2.083, 2.928, 7.304], [-4.15, 11.868, 9.319], [-4.188, 5.872, 9.323], [0.007, 5.875, 9.323], [-2.086, 7.163, 9.264], [-6.228, 7.297, 9.396], [2.063, 7.262, 9.443], [-4.045, 10.435, 11.328], [-2.057, 8.759, 11.278], [-4.162, 4.485, 11.384], [-6.241, 9.044, 11.384], [-0.097, 4.643, 11.478], [-2.069, 2.87, 11.641], [-4.297, 5.767, 13.457], [-6.362, 7.447, 13.526], [-0.346, 5.989, 13.555], [-3.696, 11.23, 13.61], [2.371, 6.856, 13.614], [-2.462, 7.541, 13.64], [-2.376, 5.578, 15.17], [-2.212, 2.641, 15.251], [-6.025, 5.445, 15.294], [-4.15, 4.077, 15.362], [-3.094, 9.022, 15.4], [-0.764, 7.757, 15.358], [1.517, 3.07, 15.444], [-0.523, 4.279, 15.429], [1.123, 6.007, 15.416], [-0.164, 1.546, 15.542], [-4.931, 7.595, 15.552], [-4.706, 11.042, 15.693], [-2.396, 7.418, 17.019], [0.721, 7.761, 17.127], [-4.329, 6.03, 17.083], [1.731, 4.628, 17.182], [-3.132, 10.577, 17.193], [-0.652, 5.84, 17.182], [-6.797, 7.021, 17.236], [-1.156, 9.459, 17.225], [-2.597, 4.138, 17.184], [-4.872, 8.985, 17.259], [2.754, 6.745, 17.319], [-0.198, 3.145, 17.367], [-0.634, 7.78, 19.013], [-4.691, 10.89, 18.985], [-0.98, 4.515, 19.027], [-5.008, 7.37, 18.944], [-4.022, 4.265, 18.99], [0.025, 1.451, 19.026], [-2.624, 6.15, 18.933], [1.664, 3.148, 19.019], [1.086, 5.855, 19.055], [-3.012, 8.797, 18.944], [-2.141, 2.468, 19.018], [-6.099, 5.316, 19.008], [0.811, 7.661, 20.811], [-3.252, 10.534, 20.776], [-2.383, 7.516, 20.79], [1.871, 4.584, 20.788], [-2.628, 4.141, 20.822], [-6.811, 7.032, 20.785], [-1.157, 9.518, 20.797], [2.907, 6.669, 20.788], [-4.357, 6.089, 20.799], [-0.191, 3.186, 20.771], [-0.714, 5.89, 20.818], [-4.812, 8.806, 20.769], [-0.614, 7.821, 22.605], [-4.736, 10.86, 22.548], [-0.87, 4.444, 22.605], [-5.09, 7.406, 22.568], [-4.061, 4.315, 22.609], [0.023, 1.452, 22.568], [-2.534, 6.068, 22.587], [1.586, 3.185, 22.57], [1.12, 5.886, 22.587], [-3.051, 8.795, 22.607], [-2.083, 2.441, 22.621], [-6.156, 5.324, 22.577], [0.805, 7.668, 24.442], [-3.302, 10.548, 24.322], [-2.284, 7.44, 24.374], [1.829, 4.63, 24.384], [-2.647, 4.128, 24.437], [-6.82, 7.068, 24.327], [-1.14, 9.515, 24.375], [2.934, 6.668, 24.38], [-4.33, 6.132, 24.344], [-0.177, 3.183, 24.416], [-0.644, 5.818, 24.44], [-4.922, 8.844, 24.341]]}, "structure_relaxed_in_r2scan": {"lattice_angstrom": [[4.156, 5.901, 0.0], [-8.311, 5.901, 0.0], [2.114, -3.216, 41.204]], "species": ["Ni", "Ni", "Ni", "Ni", "Ni", "Ni", "Si", "Si", "Ni", "Ni", "Si", "Si", "Si", "Ni", "Si", "Ni", "Ni", "Ni", "Ni", "Ni", "Ni", "Si", "Ni", "As", "Al", "As", "As", "Ni", "Al", "Al", "As", "As", "As", "In", "In", "In", "Al", "Al", "Al", "As", "As", "As", "As", "As", "As", "In", "In", "In", "Al", "As", "Al", "As", "Al", "As", "As", "As", "As", "In", "In", "In", "Al", "As", "Al", "As", "Al", "As", "As", "As", "As", "In", "In", "In", "Al", "As", "Al", "As", "Al", "As", "As", "As", "As", "In", "In", "In", "Al", "Al", "Al", "As", "As", "As", "As", "In", "As", "In", "As", "In", "Al", "As", "Al", "Al", "As", "As", "Ni", "Ni", "Ni", "Si", "Ni", "Ni", "Ni", "Si", "Ni", "Si", "Si", "Ni", "Si", "Si", "Ni", "Si", "Si", "Ni", "Ni", "Ni", "Ni", "Ni", "Ni", "Ni", "Ni", "Ni", "Si", "Si", "Si", "Si", "Ni", "Ni", "Ni", "Ni", "Ni", "Ni", "Si", "Si", "Si", "Si", "Ni", "Ni", "Ni", "Ni", "Ni", "Ni", "Ni", "Ni", "Ni", "Ni", "Si", "Si", "Si", "Si", "Ni", "Ni", "Ni", "Ni", "Ni", "Ni", "Si", "Si", "Si", "Si", "Ni", "Ni", "Ni", "Ni", "Ni", "Ni", "Ni", "Ni"], "cartesian_positions_angstrom": [[3.109, 6.077, -15.21], [0.047, 2.593, -15.198], [-2.639, 2.221, -15.094], [-4.075, 5.634, -15.016], [-4.67, 9.247, -15.014], [-6.911, 5.269, -14.951], [-2.031, 4.613, -15.008], [1.023, 4.694, -15.001], [-0.479, 6.449, -14.992], [-1.018, 9.042, -14.946], [-2.939, 7.676, -14.841], [-6.266, 7.524, -14.866], [-5.338, 4.953, -13.31], [-0.787, 3.789, -13.34], [-4.856, 10.771, -13.293], [1.688, 3.369, -13.285], [1.515, 6.22, -13.266], [-3.302, 3.822, -13.222], [-3.003, 9.442, -13.152], [-4.604, 7.261, -13.164], [-1.995, 6.08, -13.085], [-0.293, 7.742, -13.04], [-0.005, 1.182, -13.118], [-1.903, 2.197, -12.077], [0.004, 5.26, -11.762], [-6.413, 7.523, -11.654], [-2.641, 7.743, -11.549], [-1.061, 9.507, -11.523], [-3.697, 5.514, -11.501], [-3.153, 11.158, -11.426], [-0.008, 4.616, -9.364], [-4.083, 4.488, -9.318], [-4.17, 10.515, -9.271], [-6.245, 8.904, -9.422], [-1.999, 2.867, -9.456], [-2.148, 8.865, -9.154], [0.034, 5.891, -7.276], [-4.2, 5.897, -7.271], [-4.133, 11.841, -7.234], [-6.227, 7.296, -7.314], [2.094, 7.257, -7.3], [-2.074, 7.174, -7.219], [-4.156, 4.554, -5.194], [-4.156, 10.455, -5.194], [0.0, 4.554, -5.194], [-2.078, 8.852, -5.194], [2.078, 2.951, -5.194], [-2.078, 2.951, -5.194], [-4.156, 5.901, -3.117], [-2.078, 7.249, -3.117], [4.156, 5.901, -3.117], [-6.233, 7.249, -3.117], [0.0, 5.901, -3.117], [2.078, 7.249, -3.117], [-4.156, 4.554, -1.039], [-4.156, 10.455, -1.039], [0.0, 4.554, -1.039], [-2.078, 8.852, -1.039], [2.078, 2.951, -1.039], [-2.078, 2.951, -1.039], [-4.156, 5.901, 1.039], [-2.078, 7.249, 1.039], [4.156, 5.901, 1.039], [-6.233, 7.249, 1.039], [0.0, 5.901, 1.039], [2.078, 7.249, 1.039], [-4.156, 4.554, 3.117], [-4.156, 10.455, 3.117], [0.0, 4.554, 3.117], [-2.078, 8.852, 3.117], [-6.233, 8.852, 3.117], [-2.078, 2.951, 3.117], [-4.156, 5.901, 5.194], [-2.078, 7.249, 5.194], [4.156, 5.901, 5.194], [-6.233, 7.249, 5.194], [0.0, 5.901, 5.194], [2.078, 7.249, 5.194], [-4.169, 4.547, 7.256], [0.002, 4.542, 7.254], [-4.157, 10.489, 7.273], [-2.1, 8.868, 7.256], [-6.22, 8.863, 7.266], [-2.086, 2.941, 7.297], [-4.146, 11.89, 9.323], [-4.198, 5.887, 9.331], [-0.004, 5.907, 9.315], [-2.103, 7.194, 9.268], [-6.226, 7.328, 9.382], [2.061, 7.283, 9.4], [-4.058, 10.491, 11.335], [-2.092, 8.784, 11.309], [-4.196, 4.509, 11.379], [-6.24, 9.087, 11.374], [-0.097, 4.683, 11.448], [-2.086, 2.925, 11.591], [-4.324, 5.792, 13.468], [-6.347, 7.512, 13.471], [-0.319, 6.016, 13.545], [-3.741, 11.405, 13.598], [2.332, 6.979, 13.538], [-2.446, 7.515, 13.613], [-2.378, 5.58, 15.175], [-2.233, 2.69, 15.247], [-6.04, 5.41, 15.346], [-4.176, 4.076, 15.333], [-3.075, 8.95, 15.412], [-0.718, 7.731, 15.354], [1.486, 3.04, 15.441], [-0.526, 4.308, 15.407], [1.172, 5.984, 15.406], [-0.237, 1.531, 15.542], [-4.975, 7.588, 15.517], [-4.659, 11.022, 15.723], [-2.335, 7.393, 17.01], [0.744, 7.722, 17.117], [-4.334, 6.096, 17.123], [1.77, 4.601, 17.159], [-3.104, 10.493, 17.199], [-0.633, 5.804, 17.202], [-6.88, 6.976, 17.219], [-1.102, 9.444, 17.243], [-2.652, 4.127, 17.204], [-4.867, 8.917, 17.262], [2.769, 6.717, 17.337], [-0.2, 3.172, 17.346], [-0.581, 7.787, 19.04], [-4.642, 10.885, 19.001], [-1.049, 4.487, 19.027], [-5.085, 7.354, 18.953], [-4.045, 4.335, 18.998], [0.003, 1.494, 19.026], [-2.606, 6.181, 18.941], [1.668, 3.154, 19.012], [1.077, 5.756, 19.076], [-3.016, 8.755, 18.946], [-2.164, 2.428, 19.02], [-6.136, 5.3, 19.022], [0.843, 7.574, 20.815], [-3.237, 10.459, 20.788], [-2.324, 7.512, 20.788], [1.95, 4.549, 20.794], [-2.678, 4.081, 20.831], [-6.87, 6.986, 20.81], [-1.128, 9.524, 20.809], [2.939, 6.657, 20.801], [-4.346, 6.13, 20.805], [-0.166, 3.234, 20.786], [-0.73, 5.853, 20.824], [-4.812, 8.739, 20.778], [-0.565, 7.827, 22.614], [-4.684, 10.879, 22.572], [-0.946, 4.425, 22.618], [-5.153, 7.386, 22.586], [-4.076, 4.373, 22.623], [0.0, 1.502, 22.594], [-2.528, 6.093, 22.599], [1.598, 3.197, 22.597], [1.111, 5.804, 22.588], [-3.067, 8.728, 22.614], [-2.111, 2.399, 22.638], [-6.175, 5.294, 22.59], [0.825, 7.597, 24.46], [-3.277, 10.471, 24.34], [-2.228, 7.445, 24.395], [1.883, 4.61, 24.409], [-2.685, 4.084, 24.451], [-6.862, 7.021, 24.342], [-1.114, 9.513, 24.381], [2.943, 6.659, 24.403], [-4.315, 6.178, 24.366], [-0.177, 3.211, 24.435], [-0.649, 5.782, 24.438], [-4.916, 8.794, 24.369]]}}], "notes_on_the_results": {"notes": ["the search could add or remove atoms at the chemical potentials given, as if from a reservoir, and the interface energy includes what that gained; had the two crystals been their only source, with pure elements left over or the alloy's proportions shifted, the same cells would give 1.65 J/m², or less if those elements reacted in turn"]}, "run_times": ["structure search with the learned potential PET-MAD, 3 runs (174 to 240 atoms): 1,037 to 1,649 s each on 16 vCPUs (AMD EPYC).", "r²SCAN relaxation in our DFT code, 2 runs (174 to 178 atoms): 264 to 356 s each on 16 vCPUs (AMD EPYC).", "r²SCAN single point in our DFT code (178 atoms): 1,220 s on 60 vCPUs (Intel Xeon).", "r²SCAN relaxation in our DFT code (240 atoms): 401 s on 60 vCPUs (Intel Xeon).", "r²SCAN single point in our DFT code, 2 runs (174 to 240 atoms): 213 to 319 s each on 60 vCPUs (Intel Xeon)."]}